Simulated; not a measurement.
{"formula": "TlMoF4", "space_group": "C2/c", "property": "Bader charges", "method": {"name": "r²SCAN+U (U = 2.7 eV on Mo), with Bader's analysis of the density", "program": "our DFT code", "known_error": "In our tests on over 100 crystals, our DFT code's and VASP's mean charges of an element differed by 0.01 e in the median, and by about 0.3 e at most, in perchlorates, where our DFT code's match a calculation with all the electrons."}, "notes": ["A Bader charge is not an oxidation state: in a salt it's usually smaller, and in an alloy it also counts how the atoms share the space.", "Our own script averages the atoms' charges, and gives any maximum of the density on a bond between two like atoms of a non-metal or metalloid to those atoms.", "The values leave out spin–orbit coupling.", "The remaining notes are on the crystal's structure and ground state.", "The gap in r²SCAN+U may be too narrow, but a U on Mo or W can also open a gap in a crystal that is really a metal.", "r²SCAN+U can choose the wrong magnetic order, or give one to a crystal that really has none."], "structure": {"cell": {"a": 13.751, "b": 5.278, "c": 5.716, "beta": 107.74}, "sites": [["Tl", "4e", 0, 0.2276, 0.25], ["Mo", "4c", 0.25, 0.25, 0], ["F", "8f", 0.1054, 0.3821, 0.9422], ["F", "8f", 0.2053, 0.0658, 0.6614]], "relaxed_in": "r²SCAN+U (U = 2.7 eV on Mo)", "starting_structure": "a calculated one, made by putting other elements into a structure from the Materials Project or the Crystallography Open Database and relaxing it with the learned potential PET-OMat"}, "values": {"mean_charges_e": {"Tl": 0.88, "Mo": 2.19, "F": -0.77}, "mean_basin_volumes_Å3": {"Tl": 28.4, "Mo": 12.8, "F": 14.4}}, "ground_state": {"method": "r²SCAN+U", "program": "our DFT code", "energy_above_hull_meV_per_atom": 0, "magnetic_order": "antiferromagnetic"}, "run_times": {"this_property": ["Our DFT code, r²SCAN+U single point with Bader charges (12 atoms, 200 k-points, spin-polarised): 60 s on 16 vCPUs (Intel Xeon)."]}}